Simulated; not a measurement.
{"formula": "C7H6ClN5Zn", "space_group": "P2_1/c", "property": "band gap", "method": {"name": "HSE06, without phonons or spin–orbit coupling, but for the values that name the coupling", "program": "dft"}, "notes": ["Coordinates of k are in the reciprocal axes of the conventional cell."], "structure": {"cell": {"a": 8.655, "b": 9.206, "c": 14.095, "beta": 124.01}, "sites": [["Zn", "4e", 0.0666, 0.2287, 0.408], ["C", "4e", 0.0272, 0.0442, 0.7337], ["C", "4e", 0.2043, 0.0752, 0.7447], ["C", "4e", 0.3145, 0.0832, 0.0918], ["C", "4e", 0.3608, 0.6307, 0.3916], ["C", "4e", 0.366, 0.5218, 0.325], ["C", "4e", 0.4673, -0.0005, 0.1663], ["C", "4e", 0.4798, 0.2111, 0.0355], ["N", "4e", 0.0406, 0.6154, 0.7148], ["N", "4e", 0.0926, 0.0599, 0.3313], ["N", "4e", 0.2057, 0.5536, 0.7503], ["N", "4e", 0.2367, 0.0513, 0.3193], ["N", "4e", 0.319, 0.1875, 0.0266], ["H", "4e", 0.1782, 0.0663, 0.6594], ["H", "4e", 0.1828, 0.0673, 0.0828], ["H", "4e", 0.2442, 0.1883, 0.7712], ["H", "4e", 0.2362, 0.6537, 0.3898], ["H", "4e", 0.4534, 0.5832, 0.7156], ["H", "4e", 0.4784, 0.204, 0.4817], ["Cl", "4e", 0.1147, 0.7085, 0.0288]], "relaxed_in": "r²SCAN+rVV10", "starting_structure": "a measured one from the Crystallography Open Database"}, "values": {"band_gap_eV": 5.21, "gap_type": "indirect", "valence_top_at": "zone-boundary point k = (0, 0.5, 0)", "conduction_bottom_at": "zone-boundary point k = (0.5, 0, 0)", "least_direct_gap_eV": 5.25, "least_direct_gap_at": "zone-boundary point k = (0.5, 0, 0)", "band_gap_with_spin_orbit_eV": 5.2}, "ground_state": {"method": "r²SCAN+rVV10", "program": "dft", "energy_above_hull_meV_per_atom": 231, "band_gap_eV": 4.24, "magnetic_order": "none"}, "notes_on_the_results": {"notes": ["The gap with spin–orbit coupling is HSE06's, less the 0.01 eV that the coupling takes from the gap in r²SCAN on this structure."], "on_the_method": {"known_error": "In our tests on ten ionic halides to which it gave 4 to 6 eV, HSE06 was 1.1 to 2.6 eV narrower than the measured band gap."}}, "run_times": {"this_property": ["HSE06 single point with band energies (80 atoms, 8 k-points, bands at 5 k-points): 1.7 min on 32 vCPUs (Intel Xeon).", "r²SCAN single point, 2 runs (80 atoms): 6 s (12 k-points) and 22 s (54 k-points) on 16 vCPUs.", "r²SCAN single point with band energies, 2 runs (80 atoms, 12 k-points): 15 s (bands at 27 k-points) and 31 s (bands at 50 k-points) on 16 vCPUs (AMD EPYC).", "r²SCAN+SOC single point with band energies (80 atoms, 12 k-points, with a search for the band edges over many further k-points): 34 s on 16 vCPUs (AMD EPYC).", "Together these used 84 vCPU-minutes.", "Of these, the runs added for a study of the band edges with spin–orbit coupling (methods run: r²SCAN, r²SCAN+SOC) used 29 vCPU-minutes.", "A calculation may also rest on runs that weren't added for it."]}}